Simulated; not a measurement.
{"formula": "Rb2UTe4", "space_group": "I4/mmm", "property": "magnetic ground state among collinear orders", "method": {"name": "r²SCAN+rVV10", "program": "dft", "known_error": "On compounds of Ce, Yb and the actinides in our tests, it told rightly whether a magnet has a net moment or is an antiferromagnet in 29 of 41, and gave moments to 30 of 43 that have no magnetic order. Its competing phases and elements may have used any of our builds. Put on one zero, their energies agreed within 0.13 meV per atom in nine of ten, but about one magnetic run in fifty ended in another state."}, "notes": ["The moments are spins alone, and a site's is that within a sphere whose radius is about 0.4 of its atom's shortest bond.", "A label such as Te1 counts that element's sites, in the structure's order.", "The values with spin–orbit coupling rest on a further run, with no atom moved and the spins started along c. All the others leave it out. A small change in an actinide's spin doesn't show that the coupling matters little.", "A partly filled 5f shell has several states in r²SCAN, and a calculation can end in one that is up to 0.1 eV per atom above the lowest, with another gap and another ranking of the magnetic orders. In our tests, r²SCAN's volumes for metals with moments on uranium ran from 4% too small to 7% too large.", "The moments on uranium are the spins alone, without the orbital moment, which opposes the spin and is usually as large or larger. The real moments on uranium, and their order, may be quite different, and in many such metals they vanish.", "DFT can miss strong correlation in the 5f bands of uranium, so the real states at the Fermi level may be quite different.", "r²SCAN+rVV10 can give a metal moments that are too large, or that the real one lacks, and can choose the wrong order."], "caution": "Some of these results are doubtful; see the notes after them.", "structure": {"cell": {"a": 5.842, "c": 18.131}, "sites": [["Rb", "4e", 0, 0, 0.3588], ["U", "2a", 0, 0, 0], ["Te", "4c", 0, 0.5, 0], ["Te", "4e", 0, 0, 0.1585]], "relaxed_in": "r²SCAN+rVV10", "starting_structure": "a calculated one from the Alexandria database"}, "values": {"magnetic_order": "antiferromagnetic", "kind_of_order_is_decided_in_this_method": false, "net_moment_μB_per_formula_unit": 0.0, "site_moments_μB": {"U": [1.36, -1.36], "Te1": [0.21, -0.21], "Te2": [0.22, -0.22]}, "with_spin_orbit": {"sizes_of_spin_moments_μB": {"U": 1.16, "Te": 0.18}}, "without_it_on_the_same_k_points": {"sizes_of_spin_moments_μB": {"U": 1.37, "Te": 0.22}}, "list_of_orders": [{"order": "the ground state's order (spins opposed in none of the U–U pairs at 5.84 Å and all at 9.96 Å)", "energy_meV_per_magnetic_atom": -5.0}, {"order": "spins opposed in none of the U–U pairs at 5.84 Å and half at 9.96 Å", "energy_meV_per_magnetic_atom": -0.8}, {"order": "parallel spins on U", "energy_meV_per_magnetic_atom": 0}, {"order": "spins opposed in 1/4 of the U–U pairs at 5.84 Å and 3/4 at 9.96 Å", "energy_meV_per_magnetic_atom": 44}, {"order": "spins opposed in all of the U–U pairs at 5.84 Å and half at 9.96 Å (1.0 μB on U)", "energy_meV_per_magnetic_atom": 134}]}, "ground_state": {"method": "r²SCAN+rVV10", "program": "dft", "energy_above_hull_meV_per_atom": 156}, "notes_on_the_results": {"notes": ["By their coarse meshes of k-points, the list's energies can be several meV off.", "The magnetic order is undecided, since the lowest states are too close to rank with confidence. The values are for one of them. Spins are parallel out to 8.26 Å, and opposed in all of the U–U pairs at 9.96 Å and in none at 11.68 Å. The spins form alternating (001) layers, 9.1 Å apart. The pairs that Te bridges at over 140° are U–Te–U at 5.84 Å (180°), all parallel.", "This is the lowest state found from seven collinear starts. The list's distances and energies, per U, are from rougher runs with fewer k-points, on the structure relaxed from parallel spins. With the two compared states relaxed and with the full k-points, this state lies 3.9 meV per U below the state whose large U spins are parallel. The list leaves out further states, from +59 up.", "Spin–orbit coupling takes the ground state's density of states at the Fermi level from 0.24 to 0.50 per eV per atom. So large a change may come from a sharp peak, and is then unreliable."]}}